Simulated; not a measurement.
{"molecule": "MnCl(CO)3", "what": "The cross section and rate for the ionisation of tricarbonylchloromanganese by electrons, with its polarisability, in the gas", "formula": "C3ClMnO3", "ligands": {"CO": "carbonyl"}, "about": "Each species is calculated as one molecule in vacuum, in its lowest form found. Molecules are chosen to fill series, and some have never been made.", "series": ["The ions of MCl(CO)3, in the gas", "The ions of Mn(CO)3X, in the gas", "The ions of MnCl(CO)ₙ, in the gas"], "method": {"structure": "The lowest form found of the neutral, a singlet, from starts that the learned potential OrbMol-v2 proposed. It was relaxed in ωB97X-D3(BJ), in PySCF.", "cross_section": "The binary-encounter-Bethe (BEB) model of Kim and Rudd (Phys. Rev. A 50, 3954), a formula with no fitted constant, on the binding and kinetic energies of Hartree–Fock orbitals from PySCF 2.15.1. Those are in def2-TZVP. The level with the largest share (92%) of the orbital that ωB97X-D3(BJ)'s ion lacks is moved to ωB97M-V's vertical ionisation energy, as is any that lies above that, and the others keep Hartree–Fock's energies, which are often too deep. The rates depend strongly on those levels, so they're rougher than the peak. It's the total over all the ions that a collision gives, but leaves out excitation followed by autoionisation. Orbitals of like energies are listed together. Atoms beyond Ne have that basis uncontracted, and SBKJC core potentials, after Huo and Kim (Chem. Phys. Lett. 319, 576). Ionisation from those cores is left out.", "on_G₀W₀'s_levels": "The same sum, on ωB97X-D3(BJ)'s orbitals in that basis, with their binding energies from PySCF's G₀W₀ (density-fitted, by analytic continuation), and with no level moved. Each estimates a band of the photoelectron spectrum, without spin–orbit coupling, though beyond about 20 eV a real band often breaks up into satellites. Levels that DFT puts deeper than 40 eV only keep DFT's energies, and are marked so. A level's make-up is Löwdin's, in the free atoms' orbitals.", "dipole_and_polarisability": "ωB97M-V without its VV10 term, in PySCF, with all electrons in x2c-TZVPPall and diffuse functions. The polarisability is the electronic part alone, from the dipole in small static fields."}, "checks_against_measurements": ["On 1 measured peak cross section of a transition metal's compound, BEB on Hartree–Fock's levels is off by 0.30 Å² (2.0%), but that is too few to judge. BEB on G₀W₀'s levels is off by 9.7%.", "The rates, and the cross sections away from the peak, aren't checked.", "On 23 measured first photoelectron bands of transition metals' compounds (mostly closed shells), G₀W₀ is off by a mean of 0.25 eV (2.6%) and at most 0.7 eV, which passes the limit of 5% that was set beforehand. Their deeper levels aren't checked.", "On 16 measured polarisabilities (of hydrides, halides, three metallocenes and OsO4), ωB97M-V is off by a mean of 0.31 Å³ (3.6%), which passes the limit of 6% that was set beforehand, as do its trends. It had no case like this one, so this counts as unchecked."], "doubts": ["Some of these results are doubtful; see the notes after them."], "vertical_ionisation_energy_eV": {"ωB97M-V": 9.24, "PBE0-D3(BJ)": 9.3, "r²SCAN-D4": 9.39, "B2GP-PLYP-D3(BJ)": 10.08, "CCSD(T)": 9.49}, "Hartree–Fock_orbitals_[binding_eV,kinetic_eV,electrons]": [[10.5, 84.2, 2, "moved to the ionisation energy"], [11.5, 55.1, 4], [12.9, 107.9, 4], [13.8, 61.5, 2], [17.3, 57.5, 4], [18.1, 54.4, 6], [18.6, 52.6, 6], [19.9, 52.4, 2], [22.5, 71.4, 4], [23.4, 60.4, 2], [28.2, 15.8, 2], [41.9, 77.8, 6], [68.3, 93.2, 6], [106.0, 50.9, 2], [310.3, 436.1, 6], [562.9, 794.4, 6]], "BEB_cross_section_Å²": {"10 eV": 0.06, "12 eV": 0.296, "15 eV": 1.12, "20 eV": 2.88, "30 eV": 6.83, "50 eV": 11.0, "70 eV": 12.5, "100 eV": 13.0, "200 eV": 11.4, "500 eV": 7.26, "1000 eV": 4.56}, "its_peak": {"eV": 98, "Å²": 13.0}, "BEB_rate_coefficient_for_Maxwellian_electrons_m³_per_s": {"kT = 2 eV": {"value": 1.9e-16, "with_the_methods'_highest_and_lowest_ionisation_energies": [1.5e-16, 1.9e-16]}, "kT = 3 eV": {"value": 1.6e-15, "with_the_methods'_highest_and_lowest_ionisation_energies": [1.4e-15, 1.6e-15]}, "kT = 5 eV": {"value": 1.1e-14, "with_the_methods'_highest_and_lowest_ionisation_energies": [1.1e-14, 1.1e-14]}, "kT = 10 eV": {"value": 6.8e-14, "with_the_methods'_highest_and_lowest_ionisation_energies": [6.6e-14, 6.8e-14]}}, "on_G₀W₀'s_levels": {"G₀W₀_levels_[binding_eV,kinetic_eV,electrons,make-up]": [[9.3, 94.7, 2, "47% Mn 3d, 20% Cl 3p"], [9.4, 117.6, 4, "66% Mn 3d"], [11.5, 41.2, 4, "78% Cl 3p"], [12.6, 54.6, 2, "69% Cl 3p, 25% Mn 3d"], [15.3, 64.9, 4, "31% O 2p, 27% C 2s"], [16.4, 55.4, 8, "63% O 2p, 28% C 2p"], [16.8, 53.2, 4, "57% O 2p, 34% C 2p"], [17.3, 55.8, 2, "50% O 2p, 28% C 2p"], [19.4, 71.9, 4, "53% O 2p, 20% O 2s"], [20.1, 57.3, 2, "31% C 2s, 28% O 2p"], [24.2, 16.0, 2, "92% Cl 3s"], [35.4, 78.9, 6, "57% O 2s"], [59.4, 93.1, 6, "99% Mn 3p", "DFT's"], [92.0, 50.8, 2, "95% Mn 3s", "DFT's"], [283.6, 435.3, 6, "99% C 1s", "DFT's"], [525.9, 793.7, 6, "100% O 1s", "DFT's"]], "BEB_cross_section_Å²": {"10 eV": 0.114, "12 eV": 0.578, "15 eV": 1.75, "20 eV": 4.39, "30 eV": 9.18, "50 eV": 13.7, "70 eV": 15.2, "100 eV": 15.6, "200 eV": 13.4, "500 eV": 8.43, "1000 eV": 5.27}, "its_peak": {"eV": 92, "Å²": 15.6}, "BEB_rate_coefficient_for_Maxwellian_electrons_m³_per_s": {"kT = 2 eV": 3.2e-16, "kT = 3 eV": 2.5e-15, "kT = 5 eV": 1.7e-14, "kT = 10 eV": 9.2e-14}, "agreement": "Its first level, at 9.32 eV, is 1% above ωB97M-V's vertical ionisation energy. Its peak is 20% above that on Hartree–Fock's levels, and its rate at kT = 3 eV is 59% above theirs."}, "in_ωB97M-V": {"dipole_moment_D": 1.8, "mean_polarisability_Å³": 13.1}, "atoms_in_ωB97X-D3(BJ)_Å": "Mn 0.000 0.000 0.000; Cl 0.961 -1.601 -1.013; C 0.508 1.737 -0.069; O 0.845 2.822 -0.126; C -0.171 0.107 1.799; O -0.266 0.154 2.931; C -1.733 0.484 -0.209; O -2.824 0.770 -0.356", "notes_on_the_results": {"doubts": ["The double hybrid lies 0.68 eV outside the other functionals' range for the vertical ionisation energy. Either side may be wrong, as where one determinant describes a species badly."]}, "run_times": ["ωB97X-D3(BJ) relaxations of a neutral species, with its vibrations, and its single points in four functionals and with spin–orbit coupling, and its ions at that structure, its Hartree–Fock orbitals and its dipole in small fields, in PySCF (8 atoms): 2,452 s on 8 vCPUs (AMD EPYC).", "a repeat of a neutral's Hartree–Fock orbitals, in PySCF (8 atoms): 30 s on 16 vCPUs (Intel Xeon).", "ωB97X-D3(BJ) single points of a neutral and its cation, with the neutral's Hartree–Fock orbitals and G0W0 levels, in PySCF (8 atoms): 113 s on 8 vCPUs (AMD EPYC)."]}